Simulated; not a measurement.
{"formula": "RuP2O7", "space_group": "P-1", "property": "refractive index and optical absorption", "method": {"name": "r²SCAN by independent particles, moved to HSE06's gap, without excitons, local fields, phonons or spin–orbit coupling", "program": "dft", "known_error": "We have no test on magnets, and in our tests on 54 other crystals with direct gaps over 1.2 eV, it missed the refractive index measured below the gap by 3% on average."}, "notes": ["The onsets share the error of HSE06's gap. In our one test on a magnet of a 4d or 5d metal HSE06's gap was about 2 eV wider than the measured one, and in 44 magnetic insulators of 3d metals it missed by 0.7 eV on average.", "The remaining notes are on the crystal's structure and ground state.", "r²SCAN can choose the wrong magnetic order, or give one to a crystal that really has none."], "caution": "Some of these results are doubtful; see the notes after them.", "values": {"refractive_index_at_long_wavelengths": 1.91, "electronic_permittivity": 3.67, "refractive_index_at_589_nm": 2.04, "refractive_index_at_589_nm_by_polarisation": {"at 40° from b": 1.93, "at 21° from c": 2.05, "at 28° from a": 2.14}, "birefringence_at_long_wavelengths": 0.139, "birefringence_at_589_nm": 0.216, "abbe_number": null, "onset_of_direct_absorption_at_1_per_μm_eV": 2.31, "onset_above_band_gap_eV": 0.03, "onset_of_direct_absorption_at_10_per_μm_eV": 3.21, "direct_absorption_at_589_nm_per_μm": 0, "efficiency_of_an_ideal_solar_cell_0.5_μm_thick_by_direct_absorption_percent": 12.7}, "structure": {"cell": {"a": 4.809, "b": 6.881, "c": 7.978, "alpha": 91.79, "beta": 92.15, "gamma": 107.31}, "sites": [["Ru", "1a", 0, 0, 0], ["Ru", "1h", 0.5, 0.5, 0.5], ["P", "2i", 0.0387, 0.6478, 0.2692], ["P", "2i", 0.3829, 0.7457, 0.8135], ["O", "2i", 0.116, 0.3308, 0.571], ["O", "2i", 0.13, 0.8409, 0.1734], ["O", "2i", 0.1789, 0.5234, 0.8527], ["O", "2i", 0.1992, 0.8919, 0.8295], ["O", "2i", 0.3088, 0.5796, 0.3034], ["O", "2i", 0.3703, 0.2212, 0.0546], ["O", "2i", 0.4698, 0.7427, 0.6318]], "relaxed_in": "r²SCAN", "starting_structure": "a calculated one from the Open Quantum Materials Database"}, "ground_state": {"method": "r²SCAN", "program": "dft", "energy_above_hull_meV_per_atom": 0, "magnetic_order": "antiferromagnetic"}, "notes_on_the_results": {"notes": ["Every transition is moved up by 1.61 eV, which makes the least direct gap 2.29 eV, as in HSE06. That is also its band gap, to within 0.02 eV.", "The transition across r²SCAN's least direct gap is forbidden or nearly so: its Kane energy 2|p|²/m is under 0.01 eV. No transition at that point up to 3.0 eV higher has a mean Kane energy of 1 eV.", "The polarisations' onsets lie close together: their spread, from where one reaches 1 per μm to where all do, is 0.03 eV.", "Up to 9 eV, the mean ε₂, smoothed, has peaks of 0.59 at 2.4 eV, 2.1 at 3.4 eV, 2.9 at 4.9 eV and 2.4 at 7.6 eV.", "The mean index doesn't rise from 656 nm to 486, where it is 2.00 and 1.98, so it has no Abbe number.", "Sunlight (AM1.5G) offers 9.3 mA/cm² above the band gap of 2.28 eV, of which a film 500 nm thick on a mirror, with no reflection at its front, absorbs 7.0. With only the radiative loss of a perfect absorber with that gap, a film's efficiency would be 12.7%. That is as uncertain as the absorption near the edge.", "The shift exceeds the gap that it corrects, so the strength of the absorption near the edge is uncertain. Where that absorption is strong, the index is uncertain too, even at long wavelengths. In a magnet one shift for all transitions is crude, and those within an ion's own shell, which colour many such crystals, are missing.", "The remaining notes are on the crystal's structure and ground state.", "Without a U, the gap in r²SCAN of a compound with moments on an open d shell can be several times too narrow.", "The ground state leaves out spin–orbit coupling, which is strong on Ru, and can change or remove the moments, and with them the order and any gap."]}, "run_times": {"this_property": ["HSE06 single point with band energies (40 atoms, 18 k-points, bands at 7 k-points, spin-polarised): 75 s on 32 vCPUs (AMD EPYC).", "r²SCAN single point with independent-particle optics, 2 runs (40 atoms, 80 k-points, spin-polarised): 93 s (1 k-point for the optics, 70 empty bands) and 56 min (132 empty bands) on 16 vCPUs (AMD EPYC).", "Together these used 16 vCPU-hours."]}}